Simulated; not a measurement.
{"formula": "Y4InGa", "space_group": "P2_1/m", "property": "relaxed structure and formation energy", "method": {"name": "r²SCAN", "program": "dft", "known_error": "On alloys and other crystals with few anions or none in our tests, it missed measured formation enthalpies by 0.05 eV per atom and volumes by 1.5% on average. Its competing phases and elements may have used any of our builds. Put on one zero, their energies agreed within 0.13 meV per atom in nine of ten, but about one magnetic run in fifty ended in another state."}, "notes": ["A learned potential took the relaxation's first steps, and DFT finished it. No distortion of lower symmetry was looked for, except any that an order of spins or orbitals brings, so the crystal may be unstable against one.", "The hull is built from a list of measured and predicted phases of these elements, in the same method. Most of those were relaxed by a learned potential and then loosely by DFT, which in a few left the potential's cell as it was.", "In our tests the cohesive energies of 22 transition metals missed by 0.4 eV per atom on average, and a compound carries its elements' errors in proportion.", "The states at the Fermi level are averaged over about 0.1 eV.", "A label such as Y1 counts that element's sites, in the structure's order.", "The formation energy is relative to hcp Y (ferromagnetic in r²SCAN, unlike the real metal; the moments lower that metal by about 40 meV per Y atom), tetragonal In and α-Ga.", "Our list of phases has no other structure of this formula, so none was compared.", "r²SCAN can give a metal moments that are too large, or that the real one lacks, and can choose the wrong order."], "structure": {"cell": {"a": 5.731, "b": 6.874, "c": 8.65, "beta": 99.13}, "sites": [["Y", "2e", 0.1455, 0.25, 0.0547], ["Y", "2e", 0.8044, 0.25, 0.6316], ["Y", "4f", 0.335, 0.5102, 0.7411], ["In", "2e", 0.2386, 0.25, 0.4206], ["Ga", "2e", 0.6412, 0.25, 0.9591]], "relaxed_in": "r²SCAN", "before_relaxation": {"source": "a calculated one from the Alexandria database", "space_group": "P2_1/m", "cell": {"a": 5.698, "b": 6.807, "c": 8.752, "beta": 98.72}, "sites": [["Y", "2e", 0.1588, 0.25, 0.0616], ["Y", "2e", 0.7946, 0.25, 0.6248], ["Y", "4f", 0.3211, 0.5064, 0.7501], ["In", "2e", 0.2364, 0.25, 0.4244], ["Ga", "2e", 0.6522, 0.25, 0.9545]]}}, "values": {"formation_energy_eV_per_atom": -0.488, "energy_above_hull_meV_per_atom": 45, "cohesive_energy_eV_per_atom": 4.11, "band_gap_eV": 0.0, "states_at_fermi_level_per_eV_per_atom": 0.4, "unenhanced_sommerfeld_coefficient_mJ_per_K2_per_mol_of_atoms": 0.95, "density_g_per_cm3": 5.33, "volume_Å3_per_atom": 28.04, "magnetic_order": "ferromagnetic", "kind_of_order_is_decided_in_this_method": true, "net_moment_μB_per_formula_unit": 1.88, "dimensions_of_bonding": 3, "is_polar": false, "nearest_neighbours_Å": {"Y–Ga": 2.88, "Y–In": 3.12}, "neighbours": {"Y1": "4 Ga (1 at 2.88, 1 at 3.08 and 2 at 3.66 Å), 1 In at 3.12 Å and 9 Y (2 at 3.56, 2 at 3.61 and 5 at 3.87 Å)", "Y2": "1 Ga at 3.12 Å, 4 In (1 at 3.31, 1 at 3.46 and 2 at 3.47 Å) and 7 Y at 3.48 to 3.87 Å", "Y3": "2 Ga at 2.96 and 3.06 Å, 3 In (1 at 3.27, 1 at 3.42 and 1 at 3.74 Å) and 7 Y at 3.30 to 3.61 Å", "In": "11 Y at 3.12 to 3.74 Å", "Ga": "9 Y (7 at 2.88 to 3.12 and 2 at 3.66 Å)"}, "shortest_distances_of_other_pairs_Å": {"Ga–Ga": 3.91}, "lowest_mixture_of_other_formulas": [{"formula": "Y5InGa2", "space_group": "I4/mcm", "share_of_atoms": 0.667, "formation_energy_eV_per_atom": -0.613, "structure_is_from": "Alexandria"}, {"formula": "Y2In", "space_group": "P6_3/mmc", "share_of_atoms": 0.25, "formation_energy_eV_per_atom": -0.495, "structure_is_from": "the Materials Project"}, {"formula": "Y", "share_of_atoms": 0.083}], "energy_above_that_mixture_meV_per_atom": 45}, "run_times": {"relaxation_and_ground_state": ["The learned potential PET-MAD, first guess at the structure, which DFT may not use (12 atoms): 8 s on 4 vCPUs (AMD EPYC).", "r²SCAN single point, 2 runs (12 atoms): 9 s (96 k-points, light settings) and 42 s (30 k-points, spin-polarised) on 4 vCPUs (AMD EPYC).", "r²SCAN single point, 27 runs (spin-polarised): from 10 s (12 atoms, 96 k-points, light settings) to 2.3 min (24 atoms, 140 k-points) on 16 vCPUs (AMD EPYC), summing to 17 min.", "r²SCAN relaxation, 4 runs (spin-polarised): from 42 s (12 atoms, 126 k-points, 6 steps) to 1.7 min (24 atoms, 70 k-points, 6 steps) on 16 vCPUs (AMD EPYC), summing to 5.2 min.", "r²SCAN single point with band energies, 2 runs (12 atoms, 280 k-points, bands at 216 k-points, spin-polarised): 59 to 84 s each on 16 vCPUs (AMD EPYC).", "Together these used 6.7 vCPU-hours."]}}